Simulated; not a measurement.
{"formula": "BaCu4SbAs2", "space_group": "P4/mmm", "property": "Mössbauer parameters", "of": {"nucleus": "121Sb"}, "method": {"name": "r²SCAN", "program": "dft", "known_error": "In our tests its isomer shifts missed 16 measured ones by 0.5 mm/s on average, and its quadrupole couplings missed 83 measured ones of various elements, three of them Sb's, by 10% in the median."}, "notes": ["The parameters are for atoms at rest. Velocities are for the γ ray of 37.13 keV. The coupling is eQVzz, for the ground level's tabulated quadrupole moment Q of −543 mb (Stone, IAEA, INDC(NDS)-0833, 2021).", "The isomer shift is against InSb, from the density at the nucleus by a straight line that is fitted to the measured shifts of 16 sites. In our tests that line put InSb itself at +0.47 mm/s, and not at zero. How well it ranks similar crystals hasn't been tested.", "Spin–orbit coupling is left out, which can move the gradients at and beside Sb. In our tests it moved some heavy elements' by next to nothing, and Bi's in Bi₂Se₃ by over half."], "caution": "Some of these results are doubtful; see the notes after them.", "structure": {"cell": {"a": 4.15, "c": 9.286}, "sites": [["Ba", "1a", 0, 0, 0], ["Cu", "4i", 0, 0.5, 0.3233], ["Sb", "1b", 0, 0, 0.5], ["As", "2h", 0.5, 0.5, 0.1938]], "relaxed_in": "r²SCAN", "starting_structure": "a calculated one from the Alexandria database"}, "values": {"sites": {"Sb": {"isomer_shift_mm_per_s": 0.71, "quadrupole_coupling_mm_per_s": -0.18}}}, "ground_state": {"method": "r²SCAN", "program": "dft", "energy_above_hull_meV_per_atom": 36, "magnetic_order": "none"}, "notes_on_the_results": {"notes": ["At Sb, a coarser mesh of k-points changes the quadrupole coupling by 0.16 mm/s.", "So its gradient, in 10²¹ V/m², isn't given as a value: Vzz = +0.42 along c and η = 0.", "By Löwdin's projections, Sb's valence shell holds 1.72 s and 3.93 p electrons, of which the p orbital along the axis of Vzz holds 1.31 electrons, and the two across it 1.31 each on average. These counts move charge from anions to cations, so they compare only between sites with like neighbours, and to about 0.03 electron. In our tests an imbalance of under 0.2 electron followed the gradient poorly. In a few test crystals an s electron was worth about −19 mm/s of shift, and a p electron +1."]}, "run_times": {"this_property": ["r²SCAN single point with electric field gradients (8 atoms, 2,352 k-points): 14 s on 16 vCPUs (AMD EPYC).", "r²SCAN single point with electric field gradients (8 atoms, 1,152 k-points): 50 s on 4 vCPUs (AMD EPYC).", "r²SCAN single point (8 atoms, 576 k-points): 29 s on 4 vCPUs (AMD EPYC).", "Together these used 9.0 vCPU-minutes."]}}